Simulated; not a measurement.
{"formula": "CuHgSCl", "space_group": "Pbam", "property": "band gap", "method": {"name": "HSE06, without phonons or spin–orbit coupling, but for the values that name the coupling", "program": "dft", "known_error": "In our tests on 80 compounds of Cu or Ag, HSE06 missed the measured gap by 0.35 eV on average, and was usually too narrow."}, "notes": ["The change that spin–orbit coupling makes to the gap is from HSE06 made self-consistent with it.", "Coordinates of k are in the reciprocal axes of the conventional cell.", "The remaining notes are on the crystal's structure and ground state.", "r²SCAN binds monovalent Cu in halides too weakly against divalent Cu and the metal, by 0.3 to 0.5 eV for each Cu atom in our tests against measurement. So it makes the real CuCl, CuBr and CuI unstable, and halides with less Cu too stable."], "caution": "The crystal's structure or ground state is in some doubt; see the notes after the results.", "values": {"band_gap_eV": 1.77, "gap_type": "indirect", "valence_top_at": "zone-boundary point k = (0.5, 0.5, 0)", "conduction_bottom_at": "Γ", "least_direct_gap_eV": 1.82, "least_direct_gap_at": "Γ", "band_gap_with_spin_orbit_eV": 1.79, "least_direct_gap_with_spin_orbit_eV": 1.83}, "measured": ["Measured on CuHgSCl (orthorhombic): band gap 1.52 eV (298 K)."], "structure": {"cell": {"a": 9.847, "b": 17.855, "c": 3.989}, "sites": [["Cu", "4g", 0.0664, 0.0668, 0], ["Cu", "4g", 0.0959, 0.625, 0], ["Hg", "4h", 0.0249, 0.2327, 0.5], ["Hg", "4h", 0.2445, 0.3909, 0.5], ["S", "4h", 0.0065, 0.366, 0.5], ["S", "4h", 0.0114, 0.9001, 0.5], ["Cl", "4g", 0.2245, 0.5148, 0], ["Cl", "4g", 0.2526, 0.23, 0]], "relaxed_in": "r²SCAN+rVV10", "starting_structure": "a measured one from the Crystallography Open Database"}, "ground_state": {"method": "r²SCAN+rVV10", "program": "dft", "energy_above_hull_meV_per_atom": 6, "band_gap_eV": 0.75, "band_gap_with_spin_orbit_eV": 0.76, "magnetic_order": "none"}, "notes_on_the_results": {"notes": ["The remaining notes are on the crystal's structure and ground state.", "The crystal's strongest bonds, judged by their lengths, formed layers before its relaxation, and now form a three-dimensional network."]}, "run_times": {"this_property": ["HSE06 single point with band energies, 2 runs (32 atoms): 17 s (10 k-points, bands at 1 k-point) and 35 s (18 k-points, bands at 3 k-points) on 32 vCPUs (AMD EPYC).", "HSE06+SOC single point with band energies (32 atoms, 10 k-points, bands at 1 k-point): 2.4 min on 32 vCPUs (AMD EPYC).", "Together these used 1.7 vCPU-hours."]}}